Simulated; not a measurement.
{"step": "Ir(CH3CH(CH2)CH3)(CO)3* + H* → Ir(CO)3* + CH3CH(CH3)CH3*", "abbreviations": {"CH3CH(CH2)CH3": "isobutyl, C4H9"}, "face": "IrAl(110)", "about": "Part of a network of reactions for the thermal atomic layer deposition of IrAl on itself. The slab was cut from the crystal at rev-vdW-DF2's lattice (a = 3.006 Å), and is 6.5 Å thick, with its lowest 50% of atoms held and Al and Ir outermost. In rev-vdW-DF2 it had the lowest surface energy, by only 1 to 3%, of 8 endings of 5 low-index faces that aren't polar, each in its smallest cell, at chemical potentials midway between those of the film's equilibria with its two neighbouring solids. In rev-vdW-DF2's tests of this slab with Cl, CO and an adatom, a finer k-mesh than the energies' moved an energy of adsorption by up to 0.04 eV (2.2%), a wider cell (where the site was the same) by 0.02 eV (1.0%), and more held layers by 0.08 eV (4.1%), where the percentages are of those energies' mean size.", "method": "Plane-wave PAW DFT in our DFT code. rev-vdW-DF2 made the structures and vibrations, from starts that learned potentials proposed, and r²SCAN+rVV10, optB88-vdW and RPBE are single points on those structures. optB88-vdW is close kin to rev-vdW-DF2, so their agreement shows little, and RPBE has no dispersion, so it binds large fragments too weakly. A star marks what is adsorbed. Each fragment is alone in its cell on a clean face, where a film that grows is crowded and rough. Energies are electronic, with no zero-point energy unless they say so. The slab is Al56Ir56, with its lowest 56 atoms held, in a cell of 1.79 nm² by 25 Å, with a dipole correction. Its k-mesh is 2×2 shifted for structures and 2×2 shifted for energies, which are extrapolated from a Gaussian smearing of 0.2 eV. Each energy had a search for lower electronic states. rev-vdW-DF2's also tested for a magnet, and the other methods have spin only where it found one. Wavenumbers are with the slab held still, so by the reduced mass the stretch of a bond to one of its atoms is too low, by up to about half where that atom is much the lighter. Reactants and products are each at their lowest found, and apart, from runs that aren't among those timed here. Atoms count as bonded within 1.22 times the sum of their covalent radii plus 0.1 Å, and hollows of different stacking aren't told apart.", "search": "The learned potential PET-MAD began 18 scans and 40 guesses with the bonds half made, and refined the lowest, which it also tried at 24 other places. Another learned potential climbed from 32 copies of the lowest tops. DFT tried 2 of the lowest paths, and a lower one may exist. Moves between sites and conformers are taken to be faster than the step. One calculator jumped between all these structures, which is the likely cause of any warning on its trajectory's energy.", "known_errors": ["Against 15 barriers of small molecules on Ru, Rh, Ir and NiAl, derived from measurements (three are those of functionals that match molecular beams, one of them RPBE), the mean absolute error was 0.41 eV (46% of the mean size) in rev-vdW-DF2, 0.50 (55%) in r²SCAN+rVV10, 0.35 (39%) in optB88-vdW and 0.16 (18%) in RPBE. On average rev-vdW-DF2 put the 7 from the gas 0.56 eV (77%) too low, the 5 splittings on the surface 0.29 eV (31%) too low and the 3 recombinations 0.28 eV (22%) too high. In rev-vdW-DF2, 29 differences between them of over 0.2 eV (0.87 on average) were 58% off, and 86% had the right sign. So rev-vdW-DF2 missed our pass mark (0.2 eV and 25%, with differences under 50% off and 85% right in sign). RPBE met it. Trends between faces are barely tested. No measured case had a halogen, a precursor or a large ligand, or was on Mo or a silicide.", "In all 26 whole reactions that were checked against tabulated enthalpies (of metal halides, carbonyls and RuO₄), all four methods put the way from the gaseous precursor to the film too far uphill, by a mean 1.6 to 1.9 eV a molecule (47% to 57% of the mean size). Their spread doesn't show this error, and how it's shared among the steps is unknown.", "A random 162 steps were searched again on PET-MAD alone, about three times as hard and from another seed. In rev-vdW-DF2 its top was over 0.1 eV lower (about 14% of a typical barrier) in 24, and that much higher in 11. Only 10 of the lower ones were converged saddles that lead to the products, and those were at most 0.5 eV lower.", "As a test of the program alone, VASP made r²SCAN+rVV10 single points on the same structures for 1099 steps of smaller fragments without spin. Its barriers differed from our DFT code's by a mean 0.004 eV (0.6% of their mean size), and by at most 0.03."], "outcome": "The top is a saddle that was converged on DFT's forces, with a negative curvature along its mode. DFT relaxations from its two sides gave the structures before and after it. Those could stop at 0.05 eV/Å, so either may be a shelf and no true minimum.", "top_above_the_reactants_eV": {"rev-vdW-DF2": 1.07, "r²SCAN+rVV10": 1.23, "optB88-vdW": 1.05, "RPBE": 0.97, "range": "0.26 eV, 24% of their mean size (0.18 eV without RPBE)"}, "reaction_energy_eV": {"rev-vdW-DF2": -0.19, "r²SCAN+rVV10": 0.0, "optB88-vdW": -0.24, "RPBE": -0.59, "range": "0.59 eV, 231% of their mean size (0.24 eV without RPBE)", "signs": "too near zero to tell"}, "rates": {"about": "By transition-state theory, at kT/h over the highest in free energy of the top and the two sides, with no tunnelling, diffusion or count of equivalent paths. Where two fragments meet, a constant is per site, and is to be multiplied by both coverages. The adsorbate's atoms vibrate harmonically on a rigid slab, with imaginary modes and those under 50 cm⁻¹ raised to that, which understates the entropy of what is loosely bound.", "°C": [200, 300, 400], "forward": {"rev-vdW-DF2_zero_point_change_to_the_top_eV": 0.04, "rev-vdW-DF2_prefactor_over_the_top_at_300_°C_per_s": "5.5e+12", "log10_rate_constant_per_s": {"rev-vdW-DF2": [0.9, 3.0, 4.5], "r²SCAN+rVV10": [-0.8, 1.6, 3.3], "optB88-vdW": [1.1, 3.1, 4.6], "RPBE": [2.0, 3.9, 5.2], "range": [2.8, 2.3, 1.9], "range_without_RPBE": [1.9, 1.5, 1.3]}}, "backward": {"rev-vdW-DF2_zero_point_change_to_the_top_eV": -0.06, "rev-vdW-DF2_prefactor_over_the_top_at_300_°C_per_s": "3.2e+11", "log10_rate_constant_per_s": {"rev-vdW-DF2": [-1.2, 1.0, 2.6], "r²SCAN+rVV10": [-0.9, 1.2, 2.8], "optB88-vdW": [-1.7, 0.6, 2.3], "RPBE": [-4.5, -1.7, 0.3], "range": [3.6, 2.9, 2.5], "range_without_RPBE": [0.8, 0.6, 0.5]}}}, "in_rev-vdW-DF2": {"apart": {"Ir(CH3CH(CH2)CH3)(CO)3*": "Ir to 1 Al and 2 Ir; C to 1 Ir (×2)", "H*": "H to 1 Ir", "Ir(CO)3*": "Ir to 2 Al and 2 Ir; C to 1 Ir (×2)", "CH3CH(CH3)CH3*": "no bond to the slab"}, "along_the_path": {"before": {"eV_against_the_top_on_the_structures_mesh": -0.44, "parting_Ir1–C2_Å": 2.21, "forming_C2–H21_Å": 2.44, "bonded": "Ir to 2 Al and 2 Ir; C to 1 Ir (×2); H to 1 Al"}, "top": {"eV_against_the_top_on_the_structures_mesh": 0.0, "parting_Ir1–C2_Å": 2.36, "forming_C2–H21_Å": 1.64, "bonded": "Ir to 2 Al and 2 Ir; C to 1 Ir (×2)"}, "after": {"eV_against_the_top_on_the_structures_mesh": -1.13, "parting_Ir1–C2_Å": 3.79, "forming_C2–H21_Å": 1.11, "bonded": "Ir to 2 Al and 2 Ir; C to 1 Ir (×2)"}}, "at_the_top": {"bonds_to_the_slab_Å": {"Ir1–Al(s)": [2.52, 2.58], "Ir1–Ir(s)": [2.88, 2.88], "C15–Ir(s)": [2.01], "C19–Ir(s)": [2.01]}, "own_bonds_Å": {"Ir1–C2": 2.36, "C2–C5": 1.53, "C5–C7": 1.53, "C5–C11": 1.53, "Ir1–C15": 2.16, "C15–O16": 1.18, "Ir1–C17": 1.93, "C17–O18": 1.15, "Ir1–C19": 2.16, "C19–O20": 1.18, "Ir1–H21": 1.66}, "bader_charge_e": -1.1, "bader_charges_e": {"Ir1": -0.31, "C2": -0.11, "C5": 0.08, "C7": 0.01, "C11": 0.01, "C15": 0.8, "O16": -1.11, "C17": 0.93, "O18": -1.1, "C19": 0.81, "O20": -1.11}, "work_function_eV": {"clean": 5.18, "with_it": 5.06}, "d_band_centre_of_the_bonded_atoms_when_clean_eV": -1.7, "largest_move_of_a_slab_atom_Å": 0.19, "wavenumbers_cm-1": "883i 27 50 60 70 73 76 79 94 104 133 139 174 207 224 242 264 324 340 365 369 385 392 418 437 440 482 499 515 555 631 779 815 901 938 945 1035 1039 1140 1166 1194 1270 1303 1349 1364 1406 1419 1426 1437 1444 1790 1809 1975 2044 2834 2859 2881 2966 2971 3001 3007 3012 3078", "structure_Å": "Ir1 0.00 0.00 1.86; C2 0.99 0.75 3.86; H3 0.07 1.15 4.29; H4 1.24 -0.23 4.27; C5 2.15 1.74 4.07; H6 2.21 1.82 5.18; C7 1.85 3.13 3.52; H8 1.74 3.12 2.42; H9 2.67 3.83 3.75; H10 0.92 3.54 3.94; C11 3.49 1.19 3.58; H12 3.48 1.02 2.49; H13 3.72 0.22 4.06; H14 4.31 1.89 3.79; C15 -1.17 1.81 1.95; O16 -1.55 2.43 2.89; C17 -1.35 -0.98 2.83; O18 -2.10 -1.53 3.51; C19 1.36 -1.67 1.95; O20 1.86 -2.20 2.88; H21 1.31 0.94 2.25; Al(s) 1.40 0.99 -0.06; Al(s) -1.29 -0.91 -0.11; Ir(s) -1.18 1.80 -0.06; Ir(s) 1.30 -1.71 -0.06"}}, "notes": ["Whatever has over nine atoms other than H is in a wider cell than the rest. Each energy is taken against its own cell's clean slab."], "run_times": ["a search for a fragment's poses with the learned potential PET-MAD (132 atoms): 1,326 s on 16 vCPUs (Intel Xeon).", "a search for a step's saddles with the learned potential PET-MAD (133 atoms): 1,981 s on 16 vCPUs (Intel Xeon).", "rev-vdW-DF2 search for a saddle and its ends in our DFT code, with the learned potential PET-MAD choosing the steps, 2 runs (133 atoms): 1,214 to 1,333 s each on 16 vCPUs (Intel Xeon).", "rev-vdW-DF2 relaxation of a slab in our DFT code (112 atoms): 81 s on 16 vCPUs (AMD EPYC).", "rev-vdW-DF2 single point on a slab in our DFT code, with a search for lower electronic states, 3 runs (112 to 133 atoms): 57 to 543 s each on 16 vCPUs (AMD EPYC).", "r²SCAN+rVV10 single point on a slab in our DFT code, with a search for lower electronic states, 2 runs (112 to 133 atoms): 245 to 374 s each on 16 vCPUs (AMD EPYC).", "optB88-vdW single point on a slab in our DFT code, with a search for lower electronic states, 2 runs (112 to 133 atoms): 75 to 182 s each on 16 vCPUs (AMD EPYC, Intel Xeon).", "RPBE single point on a slab in our DFT code, with a search for lower electronic states, 2 runs (112 to 133 atoms): 50 to 52 s each on 16 vCPUs (AMD EPYC).", "searches for saddles and their ends with a learned potential, and not DFT (133 atoms): 23 s on one shared H100.", "rev-vdW-DF2 force constants of an adsorbate by finite differences in our DFT code, 4 runs (133 atoms): 741 to 956 s each on 16 vCPUs (AMD EPYC)."]}